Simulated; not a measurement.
{"material": "amorphous Ti₀.₈Al₀.₂O₁.₉ on 3C-SiC", "family": "amorphous insulators on silicon, germanium and other cubic channels", "design": {"channel": "3C-SiC", "host": "Ti", "guest": "Al", "share": 0.2, "nitrogen": 0}, "what": "one cell of amorphous Ti₀.₈Al₀.₂O₁.₉", "formula": "Al8Ti32O76", "method": "Quenched from the melt with the learned potential PET-MAD, which also gave the vibrations, and relaxed with its cell in r²SCAN (our DFT code). The gap with vibrations is from one snapshot, so its difference from the gap at rest is noisy. A gap is at Γ. It passes over one filled level for every 20 anions, and up to as many empty ones that are spread over fewer than ten atoms. The number of empty levels that are passed over is 0 in r²SCAN, 0 in HSE06, and in dielectric-dependent PBE0 0 at rest and 1 in the snapshot. So those four gaps may not all end on the same level. With no empty level passed over in each, and the same filled ones, the gaps would be 3.22, 4.41, 5.10 and 4.82 eV. Our DFT code is version 0.2.0, and VASP is version 6.6.1, in our patched build r10. PET-MAD gives forces in two ways, as the gradient of its energy and by a quicker direct prediction, which needn't agree with it. This cell was quenched with the gradient, and the glasses in the method's own check against measurements with the direct forces. The optical permittivity is from r²SCAN in VASP.", "check_against_measurements": {"summary": "This method failed its check, against internal photoemission from one group on 12 channels and photoemission from seven groups on silicon. Between channels, a change in the insulator's conduction edge over the channel's valence edge was 0.68 eV off (root mean square), where 0.5 was allowed and predicting no change gives 0.70. A change of insulator was 0.69 eV off for electrons, against 0.64, and 0.87 for holes, against 0.92. Without silica, both were about twice as far off as predicting no change. Against internal photoemission, the conduction edges of insulators other than silica lay 0.5 eV too low on silicon, on average, and 0.5 eV too high on germanium. Barriers for holes were 0.7 eV too high on average, and Al₂O₃'s and HfO₂'s on silicon 0.9 to 2.3 eV too high. Nine of the alloy channels weren't compared, SiGe among them. The channel's gap, which the barrier for electrons subtracts, is unchecked, as are the density, the permittivity and the bonds.", "properties": {}}, "caveats": ["By our own rule, a cell is partly crystallised if its cations' strongest Bragg peak is over half a perfect crystal's. Glassy ones have 0.15 to 0.4 of it, and some lie between.", "The hybrid's gaps of these glasses can miss those of real films by about 2 eV either way. Silica's is 9.9 eV against a measured 8.9 (Afanas'ev and Stesmans, 2000)."], "quench_ps": 14.7, "partly_crystallised": false, "density_g_cm3": 3.211, "optical_permittivity_zz": 4.148, "gap_ev": {"r2scan": 3.217, "hse06": 4.415, "dielectric_dependent_pbe0": 5.099, "dielectric_dependent_pbe0_with_vibrations": 4.936}, "cations": {"Al": {"anions_around": 4.625, "median_bond_angstrom": 1.81}, "Ti": {"anions_around": 5.344, "median_bond_angstrom": 1.912}}, "largest_force_left_ev_angstrom": 0.047, "structure_from_learned_potential": {"lattice_angstrom": [[11.545, 0.0, 0.0], [0.0, 11.545, 0.0], [0.0, 0.0, 11.545]], "sites_fractional": [["O", 0.4753, 0.755, 0.3353], ["O", 0.0289, 0.5517, 0.5208], ["O", 0.186, 0.1656, 0.3365], ["O", 0.5136, 0.9091, 0.7125], ["Ti", 0.7281, 0.6777, 0.7234], ["Ti", 0.4718, 0.9328, 0.3341], ["Al", 0.9402, 0.9147, 0.5227], ["Ti", 0.211, 0.0534, 0.4355], ["O", 0.3166, 0.3154, 0.5796], ["O", 0.069, 0.5873, 0.2286], ["O", 0.0188, 0.2817, 0.4652], ["Ti", 0.8792, 0.8989, 0.819], ["O", 0.7789, 0.9776, 0.1747], ["O", 0.8688, 0.4761, 0.1509], ["Al", 0.1023, 0.8494, 0.7416], ["Ti", 0.3961, 0.9526, 0.0362], ["Al", 0.1871, 0.5278, 0.5062], ["O", 0.3386, 0.6805, 0.7741], ["O", 0.8646, 0.1626, 0.6138], ["Ti", 0.2372, 0.3956, 0.9737], ["O", 0.0383, 0.3314, 0.2193], ["Ti", 0.015, 0.3098, 0.8489], ["O", 0.6789, 0.5301, 0.7355], ["Ti", 0.7553, 0.1668, 0.8957], ["O", 0.6082, 0.5934, 0.1637], ["O", 0.5511, 0.3105, 0.6406], ["Ti", 0.0188, 0.1729, 0.5686], ["O", 0.5708, 0.0238, 0.2579], ["O", 0.2132, 0.4673, 0.1283], ["O", 0.8518, 0.7184, 0.8284], ["O", 0.4393, 0.6838, 0.0512], ["O", 0.4693, 0.094, 0.0631], ["O", 0.3675, 0.0209, 0.4049], ["Ti", 0.4376, 0.413, 0.5338], ["O", 0.6472, 0.7473, 0.6025], ["O", 0.2368, 0.8925, 0.6906], ["O", 0.4021, 0.7529, 0.5712], ["O", 0.0422, 0.8194, 0.1966], ["O", 0.0576, 0.9283, 0.8649], ["Ti", 0.7114, 0.4884, 0.4421], ["Ti", 0.3742, 0.8274, 0.7111], ["Ti", 0.4831, 0.2485, 0.0236], ["O", 0.3977, 0.858, 0.8969], ["Ti", 0.5894, 0.6223, 0.9892], ["O", 0.2447, 0.7086, 0.2099], ["O", 0.8801, 0.266, 0.9072], ["O", 0.6816, 0.1684, 0.0385], ["O", 0.7487, 0.5851, 0.9997], ["Ti", 0.2337, 0.5394, 0.2678], ["O", 0.0752, 0.3883, 0.9831], ["Ti", 0.5301, 0.1629, 0.7428], ["Ti", 0.6391, 0.0297, 0.1142], ["Ti", 0.9063, 0.9053, 0.1315], ["O", 0.6078, 0.0659, 0.8415], ["O", 0.1955, 0.6509, 0.4103], ["O", 0.2495, 0.3612, 0.8101], ["O", 0.9991, 0.0225, 0.0901], ["O", 0.5175, 0.2815, 0.8691], ["Ti", 0.7685, 0.5825, 0.2], ["Al", 0.4046, 0.7141, 0.2032], ["O", 0.1916, 0.125, 0.5787], ["Ti", 0.567, 0.4208, 0.7742], ["O", 0.3958, 0.5563, 0.2479], ["Ti", 0.02, 0.573, 0.6908], ["O", 0.287, 0.5404, 0.9193], ["O", 0.1855, 0.8958, 0.3889], ["O", 0.4378, 0.4801, 0.7089], ["O", 0.686, 0.446, 0.2954], ["Ti", 0.1055, 0.039, 0.9725], ["O", 0.8465, 0.0432, 0.8675], ["O", 0.8346, 0.7223, 0.1539], ["O", 0.9684, 0.8926, 0.6731], ["Ti", 0.1093, 0.7049, 0.1101], ["Ti", 0.5252, 0.4502, 0.2524], ["O", 0.3752, 0.144, 0.74], ["O", 0.332, 0.2834, 0.0248], ["Al", 0.2968, 0.5184, 0.7614], ["O", 0.345, 0.5266, 0.5048], ["O", 0.5932, 0.9175, 0.0113], ["O", 0.0775, 0.7014, 0.754], ["O", 0.8773, 0.8525, 0.9843], ["Ti", 0.0247, 0.4522, 0.1312], ["Al", 0.9182, 0.6474, 0.4803], ["Ti", 0.3299, 0.7036, 0.9343], ["Al", 0.5938, 0.8956, 0.8509], ["Ti", 0.1212, 0.7716, 0.3452], ["Ti", 0.2511, 0.2358, 0.6915], ["O", 0.7524, 0.3617, 0.5205], ["O", 0.4838, 0.3732, 0.3833], ["O", 0.8592, 0.6404, 0.6218], ["O", 0.0096, 0.621, 0.0145], ["Ti", 0.7272, 0.2329, 0.6114], ["O", 0.0256, 0.0315, 0.479], ["O", 0.4041, 0.8772, 0.1767], ["Ti", 0.6564, 0.9308, 0.5945], ["O", 0.2525, 0.0047, 0.0242], ["O", 0.6114, 0.7312, 0.8666], ["O", 0.5778, 0.5604, 0.4871], ["O", 0.1992, 0.76, 0.9905], ["O", 0.0751, 0.2494, 0.7052], ["Al", 0.1108, 0.2969, 0.3464], ["O", 0.5394, 0.4983, 0.9204], ["O", 0.1816, 0.5233, 0.661], ["O", 0.5244, 0.3479, 0.138], ["O", 0.1072, 0.177, 0.9113], ["Ti", 0.5246, 0.7221, 0.4897], ["O", 0.1893, 0.4275, 0.378], ["O", 0.8141, 0.6012, 0.3783], ["Ti", 0.867, 0.684, 0.9871], ["O", 0.7901, 0.9313, 0.5223], ["O", 0.9803, 0.784, 0.4425], ["O", 0.563, 0.8912, 0.4676], ["O", 0.7298, 0.888, 0.7545], ["O", 0.9791, 0.4557, 0.7824], ["O", 0.7084, 0.2601, 0.7675], ["O", 0.628, 0.0985, 0.6089]]}, "structure_after_r2scan": {"lattice_angstrom": [[11.654, 0.121, 0.302], [0.121, 11.24, 0.033], [0.302, 0.033, 11.709]], "sites_fractional": [["O", 0.4822, 0.7453, 0.33], ["O", 0.0362, 0.5496, 0.5323], ["O", 0.1982, 0.165, 0.3448], ["O", 0.5104, 0.9138, 0.7055], ["Ti", 0.7265, 0.6774, 0.7233], ["Ti", 0.4755, 0.927, 0.3326], ["Al", 0.9444, 0.9127, 0.5295], ["Ti", 0.2117, 0.0479, 0.4411], ["O", 0.3196, 0.3159, 0.5867], ["O", 0.0616, 0.5887, 0.244], ["O", 0.0198, 0.284, 0.4719], ["Ti", 0.8677, 0.8911, 0.816], ["O", 0.7753, 0.9791, 0.1645], ["O", 0.8707, 0.4661, 0.15], ["Al", 0.1026, 0.8581, 0.7426], ["Ti", 0.395, 0.9573, 0.0452], ["Al", 0.1931, 0.5316, 0.5099], ["O", 0.3457, 0.6933, 0.7664], ["O", 0.8658, 0.1595, 0.6255], ["Ti", 0.2352, 0.4074, 0.9688], ["O", 0.0603, 0.3352, 0.2271], ["Ti", 0.0175, 0.3138, 0.8571], ["O", 0.6787, 0.5269, 0.7329], ["Ti", 0.7526, 0.1756, 0.8895], ["O", 0.5928, 0.5899, 0.1556], ["O", 0.5523, 0.3001, 0.6412], ["Ti", 0.0195, 0.1762, 0.5786], ["O", 0.5642, 0.0282, 0.2526], ["O", 0.1985, 0.514, 0.1084], ["O", 0.8417, 0.7135, 0.836], ["O", 0.4359, 0.6831, 0.0479], ["O", 0.4626, 0.1018, 0.0648], ["O", 0.3676, 0.0039, 0.4184], ["Ti", 0.4414, 0.4131, 0.5365], ["O", 0.6447, 0.7408, 0.6013], ["O", 0.2328, 0.8986, 0.678], ["O", 0.4015, 0.7585, 0.5558], ["O", 0.0387, 0.8105, 0.188], ["O", 0.0643, 0.9381, 0.8654], ["Ti", 0.7123, 0.4795, 0.4345], ["Ti", 0.373, 0.8345, 0.6905], ["Ti", 0.4805, 0.2565, 0.0199], ["O", 0.4117, 0.8714, 0.902], ["Ti", 0.5856, 0.6132, 0.9871], ["O", 0.2442, 0.7136, 0.2109], ["O", 0.8811, 0.2636, 0.909], ["O", 0.6709, 0.1751, 0.0273], ["O", 0.7473, 0.5785, 0.0054], ["Ti", 0.2252, 0.5426, 0.2717], ["O", 0.0757, 0.3882, 0.9913], ["Ti", 0.5175, 0.1488, 0.7389], ["Ti", 0.6375, 0.0314, 0.1093], ["Ti", 0.9078, 0.905, 0.1267], ["O", 0.5967, 0.0617, 0.8395], ["O", 0.1962, 0.6505, 0.4047], ["O", 0.247, 0.3669, 0.8112], ["O", 0.9958, 0.0271, 0.0865], ["O", 0.5046, 0.2738, 0.8604], ["Ti", 0.7544, 0.5731, 0.1749], ["Al", 0.4046, 0.7097, 0.2025], ["O", 0.1901, 0.127, 0.583], ["Ti", 0.5685, 0.4123, 0.7714], ["O", 0.3874, 0.5481, 0.2452], ["Ti", 0.0244, 0.58, 0.6988], ["O", 0.2978, 0.5491, 0.9089], ["O", 0.1765, 0.9022, 0.3673], ["O", 0.4434, 0.4812, 0.7061], ["O", 0.6835, 0.4542, 0.2864], ["Ti", 0.1101, 0.0405, 0.9726], ["O", 0.8316, 0.0388, 0.8636], ["O", 0.8236, 0.7174, 0.1499], ["O", 0.9673, 0.895, 0.6789], ["Ti", 0.1213, 0.6908, 0.1036], ["Ti", 0.5217, 0.4458, 0.2533], ["O", 0.3636, 0.1324, 0.7421], ["O", 0.3312, 0.3044, 0.0329], ["Al", 0.3017, 0.5243, 0.7565], ["O", 0.3493, 0.5295, 0.5064], ["O", 0.5945, 0.9173, 0.0131], ["O", 0.0759, 0.7087, 0.7658], ["O", 0.8857, 0.8508, 0.9816], ["Ti", 0.0259, 0.4552, 0.1393], ["Al", 0.9227, 0.6411, 0.4902], ["Ti", 0.3407, 0.7133, 0.9278], ["Al", 0.5765, 0.8944, 0.8522], ["Ti", 0.115, 0.7726, 0.3339], ["Ti", 0.2464, 0.2332, 0.6948], ["O", 0.7523, 0.3457, 0.5083], ["O", 0.4904, 0.3684, 0.3869], ["O", 0.868, 0.6497, 0.634], ["O", 0.0111, 0.6213, 0.0178], ["Ti", 0.7264, 0.2285, 0.6139], ["O", 0.0325, 0.0307, 0.4905], ["O", 0.4048, 0.8767, 0.183], ["Ti", 0.658, 0.9209, 0.5887], ["O", 0.2508, 0.0055, 0.0323], ["O", 0.6016, 0.7247, 0.8666], ["O", 0.5785, 0.5531, 0.4896], ["O", 0.2077, 0.7649, 0.9887], ["O", 0.0728, 0.258, 0.7094], ["Al", 0.1179, 0.2976, 0.3559], ["O", 0.5446, 0.4809, 0.9238], ["O", 0.1874, 0.5342, 0.6635], ["O", 0.526, 0.3404, 0.142], ["O", 0.117, 0.1812, 0.9079], ["Ti", 0.531, 0.7182, 0.4823], ["O", 0.1979, 0.4265, 0.3849], ["O", 0.8179, 0.5911, 0.4028], ["Ti", 0.8698, 0.6821, 0.9882], ["O", 0.7965, 0.9272, 0.5239], ["O", 0.9835, 0.7809, 0.4471], ["O", 0.5762, 0.885, 0.4565], ["O", 0.7235, 0.8772, 0.7524], ["O", 0.9822, 0.4656, 0.7967], ["O", 0.7091, 0.2752, 0.7676], ["O", 0.6324, 0.0914, 0.6107]]}, "run_times": ["r²SCAN and HSE06 on the channel's crystal in our DFT code (8 atoms): 9 s on 16 vCPUs (AMD EPYC).", "melt and quench of the insulator on the channel with PET-MAD, 10 runs (237 atoms): 844 to 1,895 s each on 16 vCPUs (AMD EPYC, Intel Xeon).", "r²SCAN relaxation of the stack in our DFT code, 10 runs (237 atoms): 111 to 315 s each on 16 vCPUs (AMD EPYC, Intel Xeon).", "melt, quench and vibrations of the glass with PET-MAD, on its energy's gradient, 6 runs (116 atoms): 3,878 to 4,154 s each on 4 vCPUs (AMD EPYC).", "r²SCAN relaxation of the glass in our DFT code, 6 runs (116 atoms): 166 to 371 s each on 16 vCPUs (AMD EPYC).", "levels of the glass in our DFT code, once with HSE06 and twice with dielectric-dependent PBE0, 6 runs (116 atoms): 384 to 989 s each on 16 vCPUs (AMD EPYC, Intel Xeon)."]}